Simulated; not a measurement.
{"formula": "In2TeSe4", "space_group": "I4/m", "property": "point defect", "of": {"defect": "interstitial Te"}, "method": {"name": "HSE06 supercell at one k-point, with the atoms held where r²SCAN+rVV10 left them after a search in PBEsol, and corrected for its size", "program": "VASP 6.6.1, with our DFT code for the band gap and the permittivities, and pydefect 0.10.1 for the correction", "known_error": "This sort of defect wasn't checked systematically, but donors' levels deeper than 0.1 eV were 0.3 eV from measured ones on average, and anion vacancies' 0.5 eV."}, "notes": ["Charges from +4 to −2 were calculated, in a supercell of 56 atoms whose images lie 12.8 Å apart. There, at one mean-value k-point, away from Γ, VASP relaxed 23 defect structures with PBEsol, and then, with r²SCAN+rVV10, the best at each charge that the defect held. A relaxation stops, often at its first step in the second functional, once it is predicted to gain under 4 meV more in the first or 8 meV in the second, and that gain is counted. One that runs out of steps may have up to 50 meV left. The size correction (after Kumagai and Oba) uses a static permittivity of 10 to 23 by axis.", "VASP then ran HSE06 on seven of the defect's structures and on the perfect cell, with the atoms held. Those are the states that were stable in r²SCAN or might become so, and the hybrid hasn't tested any other charge. The valence-band top is the perfect cell's highest level, moved by r²SCAN's step from its k-point to the true top, and the gap of 2.1 eV is HSE06's by our DFT code. These values leave out spin–orbit coupling, which hardly changes the ground state's gap.", "The search stops at a charge of +4, though the defect has more electrons to lose. So a level may be missing where the Fermi level is low.", "Each charge's spin was chosen at a k-point that splits degenerate levels, and in PBEsol unless another came close there, so a higher one may be the true one. Only its likeliest places were calculated, so a lower one may have been missed. Only the nearest neighbours are listed, so longer bonds may be left out.", "The remaining notes are on the crystal's structure and ground state.", "The gap in r²SCAN+rVV10 is typically 20 to 30% too narrow, by our tests."], "caution": "Some of these results are doubtful; see the notes after them.", "structure": {"cell": {"a": 7.566, "c": 6.965}, "sites": [["In", "4d", 0, 0.5, 0.25], ["Te", "2a", 0, 0, 0], ["Se", "8h", 0.1891, 0.3236, 0]], "relaxed_in": "r²SCAN+rVV10", "starting_structure": "a calculated one from the Alexandria database"}, "values": {"host_band_gap_eV": 2.05, "stable_charges": null, "transition_levels": [{"charges": "+4/+3", "above_valence_band_eV": 0.41, "below_conduction_band_eV": 1.64}, {"charges": "+3/0", "above_valence_band_eV": null, "below_conduction_band_eV": null}, {"charges": "0/-2", "above_valence_band_eV": 1.72, "below_conduction_band_eV": 0.33}]}, "ground_state": {"method": "r²SCAN+rVV10", "program": "our DFT code", "energy_above_hull_meV_per_atom": 0, "magnetic_order": "none"}, "notes_on_the_results": {"notes": ["The study in r²SCAN has these doubts. The closed shell at a charge of +2 came out unstable beside a stable open one, from whose structure it wasn't started. So a lower form or spin of it may have been missed, and its energy and levels aren't settled. That charge may be the lowest in mid-gap, so the energy there isn't settled. The hybrid ran only on its structures, so a level beside a charge of +2 isn't settled here either.", "As the Fermi level rises through the gap, the defect's charge seems to go from +4 to +3, then 0, then −2. (+4/+3) lies 0.41 eV above the valence-band top and 1.64 eV below the conduction-band bottom. (+3/0) isn't settled, and came out 1.11 eV above the valence-band top and 0.94 eV below the conduction-band bottom. It takes more than one electron at once (negative U), and there the charge +2 lies 0.19 eV higher and +1 lies 0.25 eV higher. (0/−2) lies 1.72 eV above the valence-band top and 0.33 eV below the conduction-band bottom. It takes more than one electron at once (negative U), and there the charge −1 lies 0.48 eV higher.", "Counting from the valence-band top, the study from r²SCAN+rVV10's energies, in the same gap, has (+4/+3) at 0.48 eV; (+3/0) at 1.09 eV; (0/−2) at 1.63 eV. Not all of that study's levels are settled.", "At a charge of +4, it has 4 Se at 2.79 Å and 2 Te at 3.40 Å. At a charge of +3, with one unpaired electron and 87% of the atoms' spin on three Te, it has 4 Se at 2.79 Å. At a charge of 0, it has 1 Se at 2.53 Å, 1 In at 2.82 Å and 1 Te at 2.83 Å, and one Se atom has moved 1.6 Å away from it. At a charge of −2, it has 1 Te at 2.70 Å, 2 In at 2.93 to 3.02 Å and 1 Se at 3.29 Å, and one Te atom has moved 1.1 Å away from it."]}, "run_times": {"this_property": ["Our DFT code, r²SCAN single point, 2 runs (7 atoms): 5 s (45 k-points) and 33 s (192 k-points) on 4 vCPUs (Intel Xeon Platinum 8488C).", "Our DFT code, r²SCAN single point with band energies, 5 runs (7 atoms): from 5 s (45 k-points, bands at 43 k-points) to 15 s (45 k-points, bands at 57 k-points) on 4 vCPUs, summing to 53 s.", "Our DFT code, HSE06 single point with band energies (7 atoms, 45 k-points, bands at 7 k-points): 72 s on 16 vCPUs (Intel Xeon).", "Our DFT code, r²SCAN DFPT Γ-point phonons, permittivity and Born charges with their ground state (7 atoms, 72 k-points, 6×6×6 k-mesh for the density and further k-points of its own for the field's response): 3.3 min on 4 vCPUs (Intel Xeon Platinum 8375C).", "pydefect, finite-size charge corrections, 30 runs: 1 to 3 s each on 4 vCPUs (AMD EPYC), summing to 70 s.", "Its runs, timed or not, include those on the perfect crystal, and the semilocal search for the defect's structures."]}}